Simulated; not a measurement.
{"series": "Scattering at Pd2Si(0001), ending in Pd and Si that lies 1.75 Å above the next layer, of Pd and Si (cut 1), with adsorbed oxygen", "what_changes": "its amount", "about": "These values are gathered from the members' own records, and the series may have further members that aren't given here. A pair of members is compared in the methods that have both. The methods disagree on it if two put it in opposite orders, each by more than any stated margin, and it's otherwise too close to tell if one is within that margin. Signs are counted likewise. A percentage is null where the mean size is within the margin. Agreement between methods doesn't show that they're right.", "quantities": [{"quantity": "drift_lost", "methods_and_checks": ["Plane-wave PAW DFT in the DFT code gave the probabilities with which the face reflects each Bloch state at the Fermi level of a half-infinite crystal into each other one. Boltzmann's equation then gave what that costs a current along the face, with the crystal's own band velocities and one mean free path for all states. Nothing is fitted. Structures were relaxed in r²SCAN (with rVV10 under a sheet), in cells about 1 nm wide, but for steps and ordered layers. A learned potential first relaxed any defects and roughness, and annealed or melted any cover that was laid at random, which may have ordered. All methods share those structures. Faces and their endings were chosen by their geometry, and not by their energies. drift_lost is 0 for a face that keeps every electron's velocity along it, and 1 for a diffuse one, and it passes 1 where electrons are turned back. One minus it is the specularity that gives a thick film the same resistivity under Fuchs' boundary condition on this crystal's own Fermi surface. That isn't the one that the free-electron formula would fit, nor the share that keeps its wavevector. The added resistivity times the thickness is for one such face on a film that is much thicker than the mean free path, and doesn't depend on that path. Both are means over the current's directions in the face, unless one is named. A point defect's cross-section is the rise in drift_lost over the flat bare face's, times the area for each defect. The atoms are frozen. Left out are roughness on scales beyond the cell, any conduction by surface states or by a covering layer itself, collisions while an electron lingers at the face, and a thin film's own quantised bands. This method missed its lab check. The main method differed from 14 measured rises in resistivity of thin single-crystal films, of 6 elemental metals, by a factor of 1.8 on average (all too low), with a guessed roughness or cover and the other face diffuse. In the one magnet it was over fourfold too low. It differed from 12 measured effects of covering or roughening a face by a factor of 2.0 on average, and on differences between one metal's covers did hardly better than predicting none. Nearly all of those measurements are from one laboratory. No compound has a firm check. Earlier calculations of scattering at faces missed too. For adsorbates in eight small cells, a cutoff of 570 eV, a thicker slab and a denser self-consistent mesh each moved drift_lost by at most 1.5%, four times the summed k-points by at most 3% (but one bare face's by 7%), and a deeper and finer relaxation by at most 6%. Cells 1.5 times as wide moved it by at most 3% for four rough faces and by +13% for an oxidised one, and raised four lone adsorbates' cross-sections by 0 to 23%. A smearing of 0.2 eV can itself change a face's reflections. Quantum wave packets, in tight-binding models fitted to DFT, were run on wide unrelaxed films 4 to 10 nm thick, with a lifetime of 15 fs. Their rise over the bulk's resistivity was the following multiple of this model's for the same finite film: 1.07 to 1.4 for rough Cu(111) and Cu(100), 1.4 to 1.6 for rough Rh(111), 1.6 to 2.4 for rough Mo(100), 0.8 to 0.9 for flat Cu(111), 1.2 to 1.3 for flat Rh(111), and 1.6 to 1.9 for flat Mo(100). On flat Cu(100) they gave a rise of 2 to 4%, where this model gives under 0.5%."], "members": [{"member": "flat and bare", "r²SCAN": 0.061, "PBEsol": 0.061, "LAK": 0.058}, {"member": "one adsorbed O in the cell", "note": "It has one in each 145 Å².", "r²SCAN": 0.312, "PBEsol": 0.309, "LAK": 0.318}, {"member": "about 8 O atoms on each nm², laid at random and annealed", "note": "Its two samples' drift_lost differs by 0.11.", "r²SCAN": 0.63, "PBEsol": 0.635, "LAK": 0.621}, {"member": "about 16 O atoms on each nm², laid at random and annealed", "note": "Of the 23 atoms that were laid on each sample, only 19 and 17 stayed. Its two samples' drift_lost differs by 0.21.", "r²SCAN": 0.529, "PBEsol": 0.54, "LAK": 0.515}], "agreement": {"margin": 0.02, "all methods": {"on_each_member's_sign": {"agree": 4, "disagree": 0}, "on_each_pair's_order": {"agree": 6, "disagree": 0}}, "PBEsol against r²SCAN": {"on_each_member's_sign": {"agree": 4, "disagree": 0}, "on_each_pair's_order": {"agree": 6, "disagree": 0}, "mean_difference": 0.00325, "mean_absolute_difference_as_percent_of_the_mean_size": 1.2, "mean_absolute_difference_in_changes_between_members_as_percent_of_their_mean_size": 2.4}, "LAK against r²SCAN": {"on_each_member's_sign": {"agree": 4, "disagree": 0}, "on_each_pair's_order": {"agree": 6, "disagree": 0}, "mean_difference": -0.005, "mean_absolute_difference_as_percent_of_the_mean_size": 2.1, "mean_absolute_difference_in_changes_between_members_as_percent_of_their_mean_size": 3.4}}}]}